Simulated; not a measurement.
{"material": "amorphous Al₀.₉Sn₀.₁O₁.₅₅ on GaN", "family": "amorphous insulators on GaN and silicon carbide", "design": {"channel": "GaN", "host": "Al", "guest": "Sn", "share": 0.1, "nitrogen": 0}, "what": "one cell of amorphous Al₀.₉Sn₀.₁O₁.₅₅", "formula": "Al44Sn5O76", "method": "Quenched from the melt with the learned potential PET-MAD, which also gave the vibrations, and relaxed with its cell in r²SCAN (our DFT code). The gap with vibrations is from one snapshot, so its difference from the gap at rest is noisy. A gap is at Γ. It passes over one filled level for every 20 anions, and up to as many empty ones that are spread over fewer than ten atoms. Our DFT code is version 0.2.0, and VASP is version 6.6.1, in our patched build r10. PET-MAD gives forces in two ways, as the gradient of its energy and by a quicker direct prediction, which needn't agree with it. This cell was quenched with the gradient, and the glasses in the method's own check against measurements with the direct forces. The optical permittivity is from r²SCAN in VASP.", "check_against_measurements": {"summary": "Barriers for holes were compared with 18 photoemission values from three groups, mostly of simple oxides on GaN. A change of insulator within one group's values was 0.63 eV off, against 1.03 eV for predicting no change, but among the metal oxides alone it was hardly better than predicting no change. Barriers for electrons failed the same check (1.6 eV off, no better than no change), and oxynitrides, the interface's own dipole and the other properties are unchecked.", "properties": {"barrier for holes": {"bar": "missed, with an error in a change of 0.63 eV, where 0.5 was allowed and predicting no change gives 1.03", "least_change_taken_as_resolved": "0.65 eV"}}, "failed": {"barrier for electrons": "an error in a change of 1.63 eV, against a bar of 0.50 and 1.60 for predicting no change"}}, "known_limit": "Against 12 measured cases on GaN and SiC, ten of this method's conduction edges were within about 0.8 eV, as often high as low. MgO's was about 3 eV too low, and that of an oxide of Al and Ti 1.5 eV too high. So a change in the barrier for electrons between insulators was no better than predicting none.", "caveats": ["By our own rule, a cell is partly crystallised if its cations' strongest Bragg peak is over half a perfect crystal's. Glassy ones have 0.15 to 0.4 of it, and some lie between.", "The hybrid's gaps of these glasses can miss those of real films by about 2 eV either way. Silica's is 9.9 eV against a measured 8.9 (Afanas'ev and Stesmans, 2000), and MgO's barriers on GaN are 2.3 eV for holes and 0.1 for electrons, against a measured 1.2 and 2.8 (Supardan and colleagues, 2019)."], "quench_ps": 14.1, "partly_crystallised": false, "density_g_cm3": 3.636, "optical_permittivity_zz": 2.964, "gap_ev": {"r2scan": 3.076, "hse06": 4.176, "dielectric_dependent_pbe0": 5.798, "dielectric_dependent_pbe0_with_vibrations": 5.797}, "cations": {"Al": {"anions_around": 4.795, "median_bond_angstrom": 1.828}, "Sn": {"anions_around": 5.8, "median_bond_angstrom": 2.055}}, "largest_force_left_ev_angstrom": 0.032, "structure_from_learned_potential": {"lattice_angstrom": [[11.179, 0.0, 0.0], [0.0, 11.179, 0.0], [0.0, 0.0, 11.179]], "sites_fractional": [["O", 0.1312, 0.9191, 0.4845], ["O", 0.1035, 0.1307, 0.9052], ["O", 0.492, 0.2557, 0.6281], ["O", 0.547, 0.5785, 0.9843], ["Al", 0.3419, 0.9447, 0.7401], ["Sn", 0.8369, 0.9489, 0.2834], ["Al", 0.021, 0.4587, 0.364], ["Al", 0.7548, 0.7193, 0.4534], ["O", 0.8797, 0.096, 0.8479], ["O", 0.9879, 0.265, 0.7223], ["Al", 0.3566, 0.339, 0.675], ["Al", 0.648, 0.5517, 0.1107], ["Sn", 0.3241, 0.6402, 0.6499], ["O", 0.6393, 0.2113, 0.8023], ["O", 0.1565, 0.1379, 0.3489], ["O", 0.6973, 0.2598, 0.1935], ["O", 0.6137, 0.7768, 0.3908], ["Al", 0.5854, 0.3708, 0.2874], ["Al", 0.2367, 0.8117, 0.945], ["Al", 0.1205, 0.25, 0.8096], ["O", 0.3396, 0.6897, 0.9697], ["Al", 0.9978, 0.4493, 0.9288], ["Al", 0.4942, 0.4599, 0.8802], ["Al", 0.2301, 0.6006, 0.3399], ["O", 0.682, 0.0151, 0.3643], ["Al", 0.7097, 0.8112, 0.8749], ["Al", 0.978, 0.7987, 0.9743], ["Al", 0.0903, 0.6392, 0.1248], ["O", 0.1365, 0.7945, 0.0766], ["O", 0.2899, 0.265, 0.4897], ["O", 0.9751, 0.3423, 0.2592], ["O", 0.8916, 0.3669, 0.9943], ["O", 0.405, 0.842, 0.4179], ["Al", 0.967, 0.0896, 0.9763], ["O", 0.4452, 0.0835, 0.4094], ["Sn", 0.0885, 0.2115, 0.1963], ["O", 0.85, 0.7822, 0.3271], ["O", 0.532, 0.4859, 0.1909], ["Al", 0.6066, 0.816, 0.1502], ["Sn", 0.6121, 0.1005, 0.1642], ["O", 0.3399, 0.4686, 0.5872], ["O", 0.6397, 0.6999, 0.7997], ["O", 0.3856, 0.575, 0.3768], ["Al", 0.387, 0.5984, 0.1074], ["Al", 0.9245, 0.3969, 0.6603], ["Al", 0.5952, 0.6052, 0.6823], ["Al", 0.6362, 0.319, 0.686], ["O", 0.5818, 0.9947, 0.5582], ["Al", 0.7357, 0.0908, 0.7911], ["O", 0.9928, 0.9462, 0.6887], ["O", 0.4424, 0.604, 0.7816], ["O", 0.1817, 0.457, 0.3857], ["O", 0.0622, 0.125, 0.5635], ["O", 0.703, 0.6935, 0.1557], ["O", 0.7872, 0.842, 0.569], ["O", 0.8864, 0.0274, 0.4415], ["O", 0.6685, 0.3844, 0.4145], ["O", 0.5688, 0.077, 0.9926], ["Al", 0.851, 0.6397, 0.2265], ["O", 0.5127, 0.9436, 0.2215], ["Al", 0.2132, 0.1581, 0.575], ["Al", 0.5265, 0.9551, 0.8946], ["Al", 0.478, 0.6976, 0.42], ["O", 0.7267, 0.9521, 0.1414], ["O", 0.2393, 0.888, 0.2603], ["O", 0.0203, 0.5872, 0.2658], ["O", 0.8045, 0.5843, 0.375], ["Al", 0.2462, 0.0631, 0.9686], ["O", 0.7943, 0.0947, 0.6424], ["O", 0.2587, 0.8133, 0.6647], ["O", 0.2094, 0.6998, 0.4591], ["O", 0.3378, 0.4613, 0.0327], ["O", 0.0084, 0.7252, 0.647], ["O", 0.4861, 0.6697, 0.5752], ["Al", 0.3798, 0.3052, 0.0678], ["O", 0.229, 0.9499, 0.8518], ["O", 0.1993, 0.572, 0.7618], ["O", 0.7737, 0.3672, 0.6272], ["Al", 0.0578, 0.6376, 0.7706], ["Al", 0.9503, 0.1054, 0.6853], ["O", 0.1014, 0.556, 0.9889], ["O", 0.9798, 0.9443, 0.0343], ["Al", 0.0445, 0.039, 0.4249], ["O", 0.9352, 0.6951, 0.0885], ["O", 0.7838, 0.4855, 0.1602], ["O", 0.4409, 0.3439, 0.3539], ["O", 0.3218, 0.0428, 0.6083], ["O", 0.4579, 0.7348, 0.1745], ["Al", 0.2487, 0.8454, 0.4127], ["Al", 0.1098, 0.9295, 0.1573], ["O", 0.2349, 0.2408, 0.7062], ["Al", 0.3729, 0.8715, 0.1756], ["Al", 0.8887, 0.825, 0.6903], ["Al", 0.4892, 0.7089, 0.8915], ["Al", 0.498, 0.1873, 0.8961], ["O", 0.4602, 0.1997, 0.1792], ["O", 0.2521, 0.2889, 0.1848], ["O", 0.7137, 0.6037, 0.5725], ["Al", 0.335, 0.4249, 0.4368], ["Al", 0.7444, 0.9997, 0.5246], ["O", 0.9451, 0.4447, 0.5064], ["O", 0.3378, 0.9273, 0.0335], ["Al", 0.1082, 0.8518, 0.6264], ["O", 0.3583, 0.3998, 0.8184], ["O", 0.5885, 0.8249, 0.9866], ["O", 0.4498, 0.0631, 0.7982], ["O", 0.1323, 0.3705, 0.8984], ["O", 0.5923, 0.4539, 0.7497], ["Al", 0.8449, 0.3353, 0.1409], ["Al", 0.2409, 0.4873, 0.9039], ["O", 0.3423, 0.1881, 0.9632], ["O", 0.0917, 0.7588, 0.8669], ["O", 0.9619, 0.5076, 0.7783], ["Al", 0.7709, 0.4732, 0.4868], ["O", 0.1703, 0.0691, 0.1114], ["O", 0.9341, 0.1745, 0.1097], ["Al", 0.4681, 0.104, 0.5717], ["Al", 0.537, 0.9402, 0.3984], ["Sn", 0.3412, 0.1974, 0.3212], ["O", 0.0126, 0.9789, 0.2702], ["O", 0.5173, 0.3276, 0.9718], ["O", 0.2424, 0.6191, 0.1869], ["O", 0.4423, 0.8439, 0.8145], ["O", 0.8626, 0.7965, 0.8501], ["O", 0.6728, 0.9521, 0.8191]]}, "structure_after_r2scan": {"lattice_angstrom": [[11.235, -0.095, -0.063], [-0.095, 11.336, 0.217], [-0.063, 0.217, 10.751]], "sites_fractional": [["O", 0.1244, 0.9053, 0.5125], ["O", 0.0981, 0.1253, 0.9113], ["O", 0.4914, 0.2596, 0.6281], ["O", 0.5566, 0.5767, 0.9703], ["Al", 0.3423, 0.9437, 0.7321], ["Sn", 0.8528, 0.9685, 0.2585], ["Al", 0.0231, 0.4535, 0.3637], ["Al", 0.7562, 0.7313, 0.442], ["O", 0.8746, 0.0993, 0.8569], ["O", 0.9888, 0.2631, 0.7246], ["Al", 0.3522, 0.3348, 0.6635], ["Al", 0.6522, 0.5584, 0.1007], ["Sn", 0.3229, 0.636, 0.6329], ["O", 0.6437, 0.2153, 0.7996], ["O", 0.1607, 0.1288, 0.3673], ["O", 0.6911, 0.2679, 0.1975], ["O", 0.6158, 0.7848, 0.3651], ["Al", 0.5864, 0.3791, 0.2858], ["Al", 0.25, 0.8138, 0.9473], ["Al", 0.1232, 0.2468, 0.8119], ["O", 0.3494, 0.6927, 0.9793], ["Al", 0.0008, 0.4339, 0.9328], ["Al", 0.4915, 0.4638, 0.8718], ["Al", 0.2118, 0.6006, 0.3365], ["O", 0.6776, 0.03, 0.3527], ["Al", 0.708, 0.8115, 0.884], ["Al", 0.9832, 0.8019, 0.9687], ["Al", 0.0903, 0.6371, 0.1167], ["O", 0.1353, 0.7935, 0.0701], ["O", 0.2925, 0.2702, 0.4879], ["O", 0.9734, 0.3363, 0.2635], ["O", 0.9111, 0.3385, 0.0132], ["O", 0.4071, 0.8452, 0.424], ["Al", 0.9623, 0.0827, 0.988], ["O", 0.4527, 0.0915, 0.4152], ["Sn", 0.0852, 0.2012, 0.2079], ["O", 0.8455, 0.7983, 0.3089], ["O", 0.5355, 0.5009, 0.1906], ["Al", 0.612, 0.8182, 0.1719], ["Sn", 0.6088, 0.1022, 0.1727], ["O", 0.3414, 0.4682, 0.5781], ["O", 0.6339, 0.7159, 0.7895], ["O", 0.3756, 0.5756, 0.3566], ["Al", 0.3877, 0.5918, 0.1233], ["Al", 0.9241, 0.3928, 0.6618], ["Al", 0.5941, 0.6152, 0.6728], ["Al", 0.6333, 0.3289, 0.6809], ["O", 0.5871, 0.9948, 0.5612], ["Al", 0.7347, 0.0942, 0.7892], ["O", 0.9815, 0.9421, 0.7058], ["O", 0.4381, 0.6103, 0.7762], ["O", 0.1799, 0.4508, 0.3835], ["O", 0.0598, 0.1157, 0.5736], ["O", 0.7062, 0.6979, 0.1423], ["O", 0.7872, 0.85, 0.557], ["O", 0.8859, 0.039, 0.4269], ["O", 0.6681, 0.3997, 0.4169], ["O", 0.5619, 0.0787, 0.9927], ["Al", 0.849, 0.6573, 0.219], ["O", 0.5073, 0.9476, 0.2239], ["Al", 0.2093, 0.1565, 0.5651], ["Al", 0.5321, 0.9562, 0.8953], ["Al", 0.4741, 0.701, 0.3889], ["O", 0.7207, 0.958, 0.1346], ["O", 0.2376, 0.8683, 0.2766], ["O", 0.036, 0.5912, 0.2739], ["O", 0.8074, 0.5976, 0.3681], ["Al", 0.2427, 0.0597, 0.9718], ["O", 0.7976, 0.0973, 0.6382], ["O", 0.2677, 0.8119, 0.6594], ["O", 0.2174, 0.6864, 0.4718], ["O", 0.3411, 0.4602, 0.0314], ["O", 0.0, 0.7217, 0.6561], ["O", 0.4878, 0.6631, 0.5531], ["Al", 0.3761, 0.2999, 0.0573], ["O", 0.229, 0.9539, 0.8447], ["O", 0.1979, 0.5718, 0.756], ["O", 0.7734, 0.3764, 0.6309], ["Al", 0.0562, 0.6281, 0.7821], ["Al", 0.9498, 0.1014, 0.6952], ["O", 0.0925, 0.5595, 0.9717], ["O", 0.9741, 0.9362, 0.0437], ["Al", 0.0437, 0.021, 0.4402], ["O", 0.9395, 0.6904, 0.0828], ["O", 0.7859, 0.4898, 0.1484], ["O", 0.4407, 0.3485, 0.3421], ["O", 0.319, 0.0438, 0.5996], ["O", 0.457, 0.7329, 0.1997], ["Al", 0.249, 0.8407, 0.4465], ["Al", 0.1193, 0.9176, 0.169], ["O", 0.2332, 0.2347, 0.704], ["Al", 0.3719, 0.8681, 0.1915], ["Al", 0.8817, 0.8192, 0.6866], ["Al", 0.4899, 0.7111, 0.8897], ["Al", 0.4993, 0.1882, 0.8874], ["O", 0.4555, 0.1971, 0.1735], ["O", 0.2456, 0.2811, 0.1808], ["O", 0.7195, 0.6167, 0.5697], ["Al", 0.3355, 0.4287, 0.4233], ["Al", 0.747, 0.0085, 0.5145], ["O", 0.9438, 0.4484, 0.5048], ["O", 0.3291, 0.926, 0.0434], ["Al", 0.1079, 0.8484, 0.6759], ["O", 0.3555, 0.4, 0.8099], ["O", 0.5834, 0.8245, 0.9939], ["O", 0.4615, 0.0648, 0.7778], ["O", 0.1375, 0.3636, 0.9059], ["O", 0.5883, 0.4623, 0.7385], ["Al", 0.8365, 0.3419, 0.1541], ["Al", 0.2446, 0.4816, 0.8944], ["O", 0.3405, 0.1824, 0.9514], ["O", 0.1012, 0.7697, 0.8505], ["O", 0.9603, 0.4968, 0.7816], ["Al", 0.7734, 0.4873, 0.4882], ["O", 0.1699, 0.0629, 0.122], ["O", 0.9257, 0.1358, 0.1424], ["Al", 0.4741, 0.1019, 0.5913], ["Al", 0.5338, 0.9499, 0.4023], ["Sn", 0.3456, 0.1983, 0.3228], ["O", 0.0275, 0.9559, 0.2875], ["O", 0.5137, 0.3264, 0.9633], ["O", 0.2372, 0.6138, 0.177], ["O", 0.4376, 0.8507, 0.8212], ["O", 0.8588, 0.7903, 0.8555], ["O", 0.6771, 0.9545, 0.8249]]}, "run_times": ["r²SCAN and HSE06 on the channel's crystal in our DFT code (4 atoms): 11 s on 16 vCPUs (Intel Xeon).", "melt and quench of the insulator on the channel with PET-MAD, 10 runs (307 atoms): 1,553 to 4,521 s each on 16 vCPUs (AMD EPYC).", "r²SCAN relaxation of the stack in our DFT code, 10 runs (397 atoms): 429 to 1,533 s each on 16 vCPUs (AMD EPYC, Intel Xeon).", "melt, quench and vibrations of the glass with PET-MAD, on its energy's gradient, 6 runs (125 atoms): 2,498 to 5,514 s each on 4 vCPUs (AMD EPYC, Intel Xeon).", "r²SCAN relaxation of the glass in our DFT code, 6 runs (125 atoms): 71 to 887 s each on 16 vCPUs (AMD EPYC, Intel Xeon).", "levels of the glass in our DFT code, once with HSE06 and twice with dielectric-dependent PBE0, 6 runs (125 atoms): 195 to 324 s each on 16 vCPUs (AMD EPYC)."]}